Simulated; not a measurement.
{"formula": "Ta2Cr3Co", "space_group": "R-3m", "property": "optical response and colour of a metal", "method": {"name": "r²SCAN", "program": "dft", "known_error": "In our tests on 21 metals, its reflectance near 633 nm missed the measured one by 4 percentage points in the median, but by 19 to 28 in copper, TiN and AuAl₂, and in an earlier test by 38 in VN."}, "notes": ["The spectrum is that of independent particles, without local fields or spin–orbit coupling. The free electrons' damping isn't calculated, but taken as 0.1 eV. The transitions between bands are smeared by 0.1 eV, and their lifetimes, which would smooth peaks and dips, are left out.", "A reflectance is a flat surface's at normal incidence, and the colour is that of its mirror reflection in daylight. They and ε are means over polarisations. The film is free-standing and has that mean ε, and the sunlight is AM1.5G. The sphere is far smaller than the wavelength, and a value for a range is a mean over photon energy.", "These are the figures of the magnetic order that is given, and can change much with that order. The plasma energy and colour can be far off if the moments are false.", "The lowest plasmon is taken as the first energy at which ε₁ rises through zero with an ε₂ under 2, or under 5 if that zero is sharp. The strongest peak of energy loss can lie far higher. Over 8 eV ε₁ often grazes zero, so the plasmon can be many eV wide, and another zero could have counted. Its energy hasn't been tested against measurement.", "The remaining notes are on the crystal's structure and ground state.", "r²SCAN puts the magnetic metals Cr, Fe and Co too low in energy beside many of their compounds, so one that has been made can seem unstable, most of all where that element is among its competing phases.", "r²SCAN can give a metal moments that are too large, or that the real one lacks, and can choose the wrong order."], "values": {"unscreened_plasma_energy_of_free_electrons_eV": 4.02, "least_unscreened_plasma_energy_over_polarisations_eV": 3.89, "polarisation_of_plasmon_and_onset": "none, as they are those of the mean ε", "lowest_plasmon_eV": 10.1, "interband_onset_eV": null, "reflectance_percent": {"450 nm": 61, "550 nm": 63, "633 nm": 63, "650 nm": 63}, "permittivity_at_633_nm": {"ε1": 2.3, "ε2": 40}, "interband_ε2": {"0.5 eV": 54, "0.75 eV": 45, "1 eV": 42, "1.25 eV": 40, "1.5 eV": 42, "2 eV": 38, "3 eV": 21, "5 eV": 11}, "colour_CIELAB": {"L*": 83, "a*": 0, "b*": 2, "C*": 2}, "sunlight_absorbed_by_an_opaque_piece_percent": 38, "daylight_through_a_10_nm_film_percent": 12, "width_of_hyperbolic_range_eV": 0.0, "absorption_of_a_small_sphere_in_water_um2_per_um3": {"400 to 700 nm": 9.3, "700 to 1350 nm": 3.0}, "mean_interband_ε2_from_800_to_2500_nm": 43}, "structure": {"cell": {"a": 4.808, "c": 12.128}, "sites": [["Ta", "6c", 0, 0, 0.3762], ["Cr", "9d", 0.5, 0, 0.5], ["Co", "3a", 0, 0, 0]], "relaxed_in": "r²SCAN", "starting_structure": "a calculated one from the Alexandria database"}, "ground_state": {"method": "r²SCAN", "program": "dft", "energy_above_hull_meV_per_atom": 112, "magnetic_order": "ferromagnetic"}, "notes_on_the_results": {"notes": ["The free electrons' plasma energy is 4.02 eV (4.1 across c and 3.9 along c). The mean ε₁ first rises through zero at 0.66 eV, but with an ε₂ of 53 that is too damped to count as a plasmon. The lowest zero that is sharp, or has little loss, is the plasmon at 10.10 eV.", "The mean ε₂ of the transitions between bands is already over 1 at 0.3 eV, the lowest energy that is looked at, so no onset is given. A clear window, in which it stays under 1 just above the plasmon, is looked for only where the plasmon lies under 5 eV.", "The absorption of a small sphere of it in water has no strong, clear peak between 0.5 and 5 eV, but rises to 44 μm² per μm³ by 5 eV. The sphere's plasmon needs ε₁ near −3.5 and a small ε₂.", "From 2.04 eV to 2.20 eV, ε₁ is negative for one polarisation and positive for another, and that is the widest of several such stretches. But to count as hyperbolic it has to be larger in size than ε₂ in both, and no such range is 0.05 eV wide. Within that stretch it comes nearest at 2.15 eV, where ε is −1.4 + 36i across c and 1.3 + 36i along c."]}, "run_times": {"this_property": ["r²SCAN single point with independent-particle optics (6 atoms, 10×10×10 k-mesh, 101 bands, k·p interpolation between the k-points, spin-polarised): 2.3 min on 4 vCPUs (AMD EPYC)."]}}